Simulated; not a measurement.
{"material": "amorphous SiO₂/largely crystalline HfO₂ with an oxide layer of 50% Gd and 50% Y", "family": "dipole layers between amorphous silica and largely crystalline hafnia", "design": {"dopant": "Y", "codopant": "Gd", "share": 50}, "added_cations_1e14_per_cm2": {"Gd": 3.63, "Y": 3.63}, "method": "Learned potentials made this structure. NEP89 quenched the two films, and PET-MAD relaxed them, and then, with every mass set to 25 u, melted the middle of the stack at 5000 K, held it at 3200 K for 4.5 ps, cooled it to 1400 K in 9 ps and then to 100 K, and relaxed it. r²SCAN in VASP at 420 eV (PAW, Γ point, dipole correction) then relaxed it for up to 12 steps, towards 0.12 eV/Å. Atoms tagged 0 stayed where the potentials put them, and those tagged 2 moved as one body. A threshold shift is the vacuum step of a blank, which is the same stack with a layer of HfO₂, less this stack's. The learned potential is poor for open 4f shells, so it melted Y in place of Gd, and only the DFT relaxation tells the two apart. There Gd is trivalent, with its 4f electrons held in the core, so their levels are left out of the gap. Our DFT code has no PAW file of Eu, Gd or Yb with 4f in the core, so VASP calculated these cells. The undoped ones are our DFT code's.", "check_against_measurements": "This method missed its check: for six elements, differences between mean shifts were 0.32 V off, where 0.25 was allowed and predicting no change gives 0.44. That supports a large change's direction, and not its size. The other quantities are unchecked. Measured with Gd alone, in other stacks: about −0.35 V from a cap of unknown dose, though +0.11 V without the gate's silicon overlayer (Caraveo-Frescas et al., Applied Physics Letters, 2012). Measured with Y alone, in other stacks: −0.14 V for 0.1 nm of its oxide, and −0.22 V for 0.7 nm (Zheng et al., IEEE Transactions on Electron Devices, 2022).", "limits": "There is no silicon channel, gate metal or fixed charge, and the layer was put at the interface by hand. The potentials have no explicit long-range electrostatics. PET-MAD's energies favour large dipoles more than r²SCAN's do, so it probably exaggerates differences between layers. The slab's free faces can set its gap. The melt's height is fixed by an assumed volume for each oxide, which the added thickness mostly repeats.", "note": "This is one small glass. Its step scatters from glass to glass by 0.6 to 1.2 V, depending on the layer, so only the mean of many is a prediction. A state's shares are of its weight inside VASP's PAW spheres, and another division would give other shares.", "zero_of_the_shifts": "The blank only adds HfO₂ to HfO₂, which should shift nothing, yet its vacuum step lies 0.26 ± 0.05 V from that of the stack with no layer, for an unknown cause. So the zero of these shifts is unsure by about that much, and those from the blank were mostly more negative than the measured ones.", "threshold_shift_of_all_cells_V": {"mean": -0.5, "standard_error": 0.072, "cells": 128, "mean_from_the_stack_with_no_layer": -0.236}, "r2SCAN": {"vacuum_step_hafnia_less_silica_eV": -0.002, "slab_gap_eV": 3.599, "highest_filled_state_shares": {"O": 0.91, "Si": 0.0, "Hf": 0.07, "Y": 0.01, "Gd": 0.01}, "lowest_empty_state_shares": {"O": 0.55, "Si": 0.41, "Hf": 0.0, "Y": 0.01, "Gd": 0.04}, "threshold_shift_V": -1.367, "largest_force_left_eV_per_angstrom": 0.147, "dopants": {"Gd": {"effective_coordination_number": 4.69, "oxygen_bond_angstrom": 2.266, "share_of_its_oxygens_on_Si": 0.35, "share_of_its_oxygens_on_Hf": 0.59}, "Y": {"effective_coordination_number": 5.84, "oxygen_bond_angstrom": 2.303, "share_of_its_oxygens_on_Si": 0.47, "share_of_its_oxygens_on_Hf": 0.53}}, "Si_O_Si_bridges": 43, "oxygens_on_one_Si": 10, "O_O_bonds": 0}, "structure_from_the_learned_potentials": {"cell_angstrom": [10.5, 10.5, 29.0], "elements": "O O Si O O O O Si Si O O Si O O O Si O O Si Si Si O O Si O O O Si O O Si Si O O O O O Si Si O O O Si Si O O Si O O Si O O O O O O O O O Si O Si Si O O O O Si Si O O Si Hf O O O Hf Hf O O O Hf O Hf O Hf Hf O O Hf Hf O O O O Hf O O O O Hf Hf O Hf Hf O O O O O O O O O Hf Hf Hf Hf O O O O O Hf O O Hf O O O O Hf O O O Hf Hf O O O Hf O O O O Y Y O O Y O Gd O O Gd O Gd O Y O O O Gd O", "tags": "10001011101011000110110111110011001110110101000100010101111001010000100011221212111121222222212221121212211211221112122212211111111212221122122111111111111111111111", "positions_angstrom": [[10.1, 2.488, 10.232], [0.514, 7.755, 7.977], [7.578, 5.099, 6.015], [5.448, 2.96, 7.37], [9.529, 0.452, 11.54], [6.96, 9.418, 5.798], [9.364, 1.818, 14.076], [1.092, 2.264, 10.888], [3.147, 0.283, 9.521], [1.35, 4.02, 5.431], [6.288, 8.774, 16.525], [0.034, 3.964, 6.415], [1.964, 0.914, 10.455], [6.754, 7.607, 12.311], [3.249, 5.728, 5.661], [6.077, 6.374, 8.269], [7.47, 6.648, 5.442], [1.41, 7.361, 11.403], [9.06, 1.196, 10.155], [3.808, 7.034, 6.425], [2.861, 4.812, 10.137], [10.068, 6.301, 9.904], [5.039, 7.69, 5.597], [4.021, 2.261, 14.57], [5.105, 2.936, 13.502], [7.4, 1.117, 10.325], [9.43, 4.72, 14.985], [8.179, 8.155, 13.086], [6.71, 7.757, 7.702], [0.316, 5.029, 7.607], [6.276, 0.053, 9.702], [5.943, 7.813, 10.902], [4.504, 6.445, 7.799], [2.979, 3.756, 7.502], [1.896, 3.601, 10.536], [4.654, 10.424, 10.152], [10.044, 5.569, 12.456], [4.164, 3.02, 8.326], [10.348, 6.826, 11.434], [0.373, 10.294, 13.747], [4.05, 3.232, 5.178], [2.086, 5.886, 9.204], [5.555, 2.891, 5.763], [10.207, 1.017, 12.946], [9.461, 0.794, 8.609], [3.743, 1.508, 8.735], [9.966, 0.881, 7.08], [6.678, 9.059, 10.186], [0.534, 10.145, 6.767], [2.902, 4.169, 5.911], [2.411, 9.718, 8.507], [6.148, 6.472, 9.918], [6.595, 4.036, 5.251], [8.18, 9.451, 13.985], [0.008, 2.388, 6.803], [7.544, 4.557, 13.178], [9.327, 8.0, 11.894], [3.334, 5.588, 11.534], [4.315, 7.876, 11.159], [0.559, 6.25, 8.618], [9.084, 4.483, 5.85], [8.872, 5.35, 13.612], [1.488, 8.949, 7.421], [4.252, 4.062, 9.616], [8.576, 0.774, 6.27], [6.12, 1.372, 5.588], [6.996, 5.216, 7.551], [7.029, 0.372, 6.524], [2.977, 7.21, 11.911], [2.605, 8.134, 6.535], [6.599, 0.377, 8.149], [6.583, 7.89, 6.078], [1.649, 1.671, 18.156], [3.045, 8.725, 19.851], [6.571, 5.242, 23.813], [1.652, 10.494, 22.007], [4.215, 3.544, 19.708], [2.763, 8.741, 22.289], [3.407, 6.705, 17.938], [9.428, 3.492, 21.809], [8.418, 3.509, 18.164], [1.78, 5.198, 18.258], [0.284, 8.672, 20.249], [9.77, 3.502, 19.655], [4.128, 1.744, 23.778], [2.052, 8.691, 17.743], [0.176, 10.49, 23.395], [4.182, 10.494, 21.813], [9.377, 1.743, 23.769], [2.766, 1.743, 22.298], [8.013, 5.241, 22.286], [9.376, 5.246, 23.765], [6.572, 8.737, 23.814], [3.313, 1.692, 20.148], [1.32, 1.742, 23.822], [5.427, 10.488, 23.398], [4.179, 3.491, 21.814], [1.223, 5.396, 16.307], [3.318, 0.222, 17.916], [6.898, 3.489, 22.007], [4.475, 6.942, 19.682], [5.426, 6.988, 23.392], [0.556, 3.487, 17.962], [5.426, 3.49, 23.399], [8.014, 1.74, 22.291], [8.309, 5.275, 20.122], [2.989, 5.257, 20.13], [1.649, 3.492, 22.008], [6.519, 4.959, 16.614], [8.661, 7.228, 17.958], [9.426, 6.99, 21.802], [6.899, 10.49, 22.004], [3.025, 3.465, 18.121], [5.473, 5.169, 19.99], [7.419, 1.658, 18.276], [0.174, 3.491, 23.397], [7.096, 8.698, 18.41], [2.763, 5.243, 22.292], [1.318, 5.244, 23.816], [9.43, 10.495, 21.807], [5.102, 5.809, 14.385], [4.177, 6.989, 21.808], [6.571, 1.738, 23.818], [4.296, 10.345, 19.688], [5.561, 8.717, 19.851], [8.334, 1.679, 20.118], [9.861, 10.338, 19.738], [5.007, 2.237, 15.898], [2.672, 3.101, 14.665], [0.9, 10.23, 18.363], [5.94, 0.244, 18.456], [0.174, 6.991, 23.389], [8.27, 8.735, 20.153], [1.645, 6.992, 21.997], [4.129, 8.739, 23.764], [8.013, 8.74, 22.284], [6.936, 4.944, 18.577], [6.076, 6.866, 18.332], [6.897, 6.991, 21.996], [1.32, 8.738, 23.814], [9.788, 7.066, 19.716], [9.378, 8.742, 23.759], [4.127, 5.244, 23.769], [0.334, 5.24, 19.773], [2.97, 7.725, 13.396], [4.945, 0.018, 16.325], [0.707, 3.387, 15.417], [5.946, 3.03, 18.784], [8.603, 10.318, 18.045], [9.378, 0.161, 15.618], [0.873, 2.094, 12.474], [6.844, 3.356, 15.205], [3.724, 0.618, 14.445], [8.553, 6.904, 14.131], [10.075, 6.802, 16.236], [3.45, 8.758, 16.208], [5.077, 6.855, 16.223], [0.801, 7.124, 18.193], [2.22, 9.431, 14.46], [0.727, 1.413, 16.378], [0.702, 8.704, 16.035], [0.383, 1.733, 19.781], [5.4, 4.904, 12.66], [7.655, 1.573, 16.277]]}, "structure_after_r2SCAN": {"cell_angstrom": [10.5, 10.5, 29.0], "elements": "O O Si O O O O Si Si O O Si O O O Si O O Si Si Si O O Si O O O Si O O Si Si O O O O O Si Si O O O Si Si O O Si O O Si O O O O O O O O O Si O Si Si O O O O Si Si O O Si Hf O O O Hf Hf O O O Hf O Hf O Hf Hf O O Hf Hf O O O O Hf O O O O Hf Hf O Hf Hf O O O O O O O O O Hf Hf Hf Hf O O O O O Hf O O Hf O O O O Hf O O O Hf Hf O O O Hf O O O O Y Y O O Y O Gd O O Gd O Gd O Y O O O Gd O", "tags": "10001011101011000110110111110011001110110101000100010101111001010000100011221212111121222222212221121212211211221112122212211111111212221122122111111111111111111111", "positions_angstrom": [[10.054, 2.406, 10.343], [0.514, 7.755, 7.977], [7.578, 5.099, 6.015], [5.448, 2.96, 7.37], [9.557, 0.191, 11.419], [6.96, 9.418, 5.798], [9.359, 1.236, 14.07], [1.064, 2.178, 10.965], [3.153, 0.273, 9.524], [1.35, 4.02, 5.431], [6.488, 7.99, 16.265], [0.034, 3.964, 6.415], [1.966, 0.879, 10.463], [6.783, 7.392, 12.275], [3.249, 5.728, 5.661], [6.077, 6.374, 8.269], [7.47, 6.648, 5.442], [1.484, 7.181, 11.392], [9.053, 1.101, 10.164], [3.808, 7.034, 6.425], [2.82, 4.736, 10.161], [10.05, 6.256, 9.856], [5.039, 7.69, 5.597], [4.345, 1.616, 14.28], [5.435, 2.255, 13.191], [7.4, 1.038, 10.344], [9.693, 4.07, 14.59], [8.216, 7.667, 13.08], [6.71, 7.757, 7.702], [0.316, 5.029, 7.607], [6.277, -0.025, 9.707], [5.941, 7.69, 10.925], [4.504, 6.445, 7.799], [2.979, 3.756, 7.502], [1.862, 3.524, 10.607], [4.656, 10.396, 10.126], [10.225, 5.239, 12.256], [4.164, 3.02, 8.326], [10.445, 6.621, 11.404], [0.489, 9.828, 13.49], [4.05, 3.232, 5.178], [2.075, 5.808, 9.198], [5.555, 2.891, 5.763], [10.231, 0.586, 12.871], [9.461, 0.794, 8.609], [3.743, 1.508, 8.735], [9.966, 0.881, 7.08], [6.64, 8.971, 10.199], [0.534, 10.145, 6.767], [2.902, 4.169, 5.911], [2.411, 9.718, 8.507], [6.157, 6.385, 9.895], [6.595, 4.036, 5.251], [8.271, 8.891, 14.06], [0.008, 2.388, 6.803], [7.763, 3.989, 12.762], [9.375, 7.701, 11.918], [3.396, 5.443, 11.516], [4.322, 7.781, 11.152], [0.559, 6.25, 8.618], [9.084, 4.483, 5.85], [9.028, 4.8, 13.318], [1.488, 8.949, 7.421], [4.234, 3.996, 9.643], [8.576, 0.774, 6.27], [6.12, 1.372, 5.588], [6.996, 5.216, 7.551], [7.029, 0.372, 6.524], [3.054, 7.027, 11.943], [2.605, 8.134, 6.535], [6.599, 0.377, 8.149], [6.583, 7.89, 6.078], [1.982, 0.865, 17.828], [3.284, 7.876, 19.471], [6.835, 4.344, 23.437], [1.916, 9.596, 21.631], [4.468, 2.674, 19.363], [3.027, 7.842, 21.913], [3.612, 5.824, 17.63], [9.692, 2.594, 21.433], [8.66, 2.604, 17.768], [2.024, 4.33, 17.918], [0.554, 7.785, 19.796], [10.014, 2.635, 19.28], [4.392, 0.846, 23.401], [2.238, 7.806, 17.561], [0.44, 9.592, 23.018], [4.446, 9.596, 21.437], [9.641, 0.845, 23.392], [3.03, 0.845, 21.922], [8.276, 4.343, 21.909], [9.639, 4.348, 23.388], [6.836, 7.838, 23.438], [3.533, 0.834, 19.813], [1.583, 0.844, 23.445], [5.691, 9.59, 23.022], [4.443, 2.592, 21.438], [1.518, 4.585, 15.961], [3.69, -0.407, 17.596], [7.162, 2.591, 21.63], [4.727, 6.047, 19.328], [5.69, 6.09, 23.016], [0.802, 2.622, 17.56], [5.69, 2.591, 23.023], [8.278, 0.842, 21.915], [8.547, 4.369, 19.734], [3.238, 4.366, 19.777], [1.913, 2.593, 21.632], [6.809, 4.119, 16.216], [8.873, 6.351, 17.634], [9.69, 6.092, 21.426], [7.163, 9.592, 21.628], [3.279, 2.626, 17.778], [5.718, 4.29, 19.589], [7.642, 0.794, 18.018], [0.438, 2.593, 23.021], [7.311, 7.812, 18.114], [3.026, 4.345, 21.915], [1.582, 4.346, 23.439], [9.694, 9.597, 21.43], [5.218, 5.31, 13.938], [4.441, 6.091, 21.431], [6.835, 0.84, 23.442], [4.54, 9.495, 19.334], [5.771, 7.82, 19.512], [8.614, 0.812, 19.794], [10.161, 9.499, 19.402], [5.305, 1.595, 15.606], [2.995, 2.466, 14.285], [1.238, 9.457, 18.068], [6.24, -0.64, 18.248], [0.438, 6.093, 23.013], [8.53, 7.844, 19.803], [1.909, 6.094, 21.621], [4.393, 7.841, 23.388], [8.276, 7.842, 21.907], [7.176, 4.073, 18.169], [6.313, 5.997, 17.982], [7.16, 6.092, 21.62], [1.584, 7.84, 23.438], [10.01, 6.176, 19.361], [9.642, 7.844, 23.383], [4.391, 4.346, 23.393], [0.577, 4.355, 19.413], [3.028, 7.458, 13.437], [5.327, -0.643, 16.029], [1.019, 2.657, 15.065], [6.191, 2.152, 18.452], [8.91, 9.483, 17.751], [9.582, -0.635, 15.521], [0.795, 1.856, 12.536], [7.271, 2.467, 14.841], [4.041, -0.017, 14.178], [8.574, 6.287, 13.941], [10.304, 6.018, 15.911], [3.607, 8.046, 16.088], [5.204, 6.159, 15.884], [1.014, 6.219, 17.839], [2.294, 9.154, 14.541], [1.254, 0.551, 15.941], [0.771, 8.025, 15.828], [0.639, 0.911, 19.422], [5.562, 4.252, 12.303], [7.672, 0.558, 16.043]]}, "run_times": ["melt and quench of 2 cells with the learned potential PET-MAD, 64 runs (164 atoms): 1,919 to 4,267 s each on 4 vCPUs (AMD EPYC, Intel Xeon).", "r²SCAN relaxation in VASP, 128 runs (164 atoms): 941 to 3,904 s each on 16 vCPUs (AMD EPYC, Intel Xeon).", "HSE06 single point in VASP, 4 runs (164 atoms): 1,253 to 2,311 s each on 16 vCPUs (AMD EPYC, Intel Xeon)."]}